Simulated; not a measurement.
{"formula": "Ta3MoMn2", "space_group": "P4/mmm", "property": "electric field gradients and quadrupole couplings", "method": {"name": "r²SCAN", "program": "dft", "known_error": "In our tests on 74 crystals, none a known magnet or with a U, 83 quadrupole couplings lay typically 10% from the measured ones, but small ones can be far off, and in four salts with nearly degenerate d orbitals Fe's Mössbauer splittings were mostly 1.6 to 3 times too large."}, "notes": ["The gradients are for atoms at rest. Vzz is the tensor's principal value of largest size. A coupling is the size of eQVzz/h, for the isotope's tabulated quadrupole moment Q (Stone, IAEA, INDC(NDS)-0833, 2021). A site's number counts its element's sites in the structure's order.", "Spin–orbit coupling is left out, which can move the gradients at and beside Ta. In our tests it moved some heavy elements' by next to nothing, and Bi's in Bi₂Se₃ by over half.", "The gradients are those of the magnetic state, whose order, uneven filling of the orbitals or slight distortion can give a site a gradient or an asymmetry that the structure's symmetry forbids. Where it makes a site's atoms differ, the largest is given. An NQR line leaves out the hyperfine field of that order, which would split it."], "caution": "Some of these results are doubtful; see the notes after them.", "structure": {"cell": {"a": 3.104, "c": 9.359}, "sites": [["Ta", "1a", 0, 0, 0], ["Ta", "2g", 0, 0, 0.3239], ["Mo", "1d", 0.5, 0.5, 0.5], ["Mn", "2h", 0.5, 0.5, 0.1605]], "relaxed_in": "r²SCAN", "starting_structure": "a calculated one from the Alexandria database"}, "values": {"sites": {"Ta1": {"Vzz_1e21_V_per_m2": null}, "Ta2": {"Vzz_1e21_V_per_m2": 1.91, "asymmetry": 0.0, "isotope": "181Ta", "quadrupole_coupling_size_MHz": 146, "highest_NQR_line_MHz": 31.3}, "Mo": {"Vzz_1e21_V_per_m2": 3.77, "asymmetry": 0.0, "isotope": "95Mo", "quadrupole_coupling_size_MHz": 2.01, "highest_NQR_line_MHz": 0.602}, "Mn": {"Vzz_1e21_V_per_m2": -1.74, "asymmetry": 0.0, "Vzz_axis": "along c", "isotope": "55Mn", "quadrupole_coupling_size_MHz": 13.9, "highest_NQR_line_MHz": 4.16}}}, "ground_state": {"method": "r²SCAN", "program": "dft", "energy_above_hull_meV_per_atom": 53, "magnetic_order": "ferromagnetic", "kind_of_order_is_decided_in_this_method": false}, "notes_on_the_results": {"notes": ["In 10²¹ V/m², Vzz comes out as +0.1 (asymmetry 0.00) at Ta1. That isn't given as a value, since it changes much with the k-points.", "By Löwdin's projections, Mn's d orbitals hold 5.97 electrons, and dxy + dx²−y² − (dxz + dyz)/2 − dz² is −0.04, with z along the axis of Vzz. These counts move charge from anions to cations, so they compare only between sites with like neighbours, and to about 0.03 electron. A positive imbalance makes Vzz more positive, but uneven p orbitals, which aren't counted, often outweigh it.", "At Ta2 and Mo, a coarser mesh of k-points may change the gradient by up to a quarter, or by 0.04 × 10²¹ V/m² where it is small.", "The remaining notes are on the crystal's structure and ground state.", "The magnetic order is undecided, since the lowest states are too close to rank with confidence. DFT often gives a metal weak moments that the real one lacks, so this one's may not be real."]}, "run_times": {"this_property": ["r²SCAN single point with electric field gradients, 2 runs (6 atoms, spin-polarised): 43 s (2,000 k-points) and 47 s (4,056 k-points) on 16 vCPUs.", "r²SCAN single point (6 atoms, 968 k-points, spin-polarised): 93 s on 4 vCPUs (Intel Xeon).", "Together these used 30 vCPU-minutes."]}}